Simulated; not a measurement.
{"material": "AlN with Ca on 8.33% of the cation sites and Zr on 8.33% of the cation sites, as a (0001) film at +2% biaxial strain", "wanted": "its permittivity, stiffness and piezoelectric constants", "series": ["AlN with 4 X on cation sites and 4 Zr on cation sites, in a cell of 48 formula units, as a film at +2% strain: the element X changes", "AlN with 4 Ca on cation sites and 4 X on cation sites, in a cell of 48 formula units, as a film at +2% strain: the element X changes", "AlN with 4 Ca on cation sites and 4 Zr on cation sites, in a cell of 48 formula units, as a film: the strain changes", "AlN with n Ca on cation sites and n Zr on cation sites, in a cell of 48 formula units, as a film at +2% strain: the number n changes"], "method": "Plane-wave PAW DFT in our DFT code, at 0 K, in a neutral periodic cell of 48 formula units, Al40Ca4Zr4N48, with a smooth cutoff centred at 570 eV (510 in HSE06). Structures were searched with the learned potential PET-MAD, and relaxed on the forces of r²SCAN+rVV10. The cations are in one fixed quasi-random arrangement. The film is a bulk cell with no surfaces, whose plane is held at this strain from the same composition's stress-free wurtzite phase (positive is tensile). Its height is free. Values in r²SCAN, PBEsol and LDA are each relaxed again in that functional, on its own lattice. Gaps are between the last filled and the first empty level on four k-points that include Γ, after a search for lower electronic states, and HSE06's are on the r²SCAN+rVV10 structures. Optical permittivities and Born charges are by perturbation theory, on k-points that our DFT code refines. The ions' harmonic response, the stiffness and the Berry phases are by finite differences on the k-point (¼, ¼, ¼).", "definitions": "Permittivities are relative and at fixed strain, stiffnesses are at fixed field, and piezoelectric constants are the proper ones. All are those of one domain, with no part from moving walls, hopping defects or a change of phase. Axis 3 is c, from a cation to the anion that it bonds along c, and the tensors are averaged about it. d33f = e33/C33 and e31f = e31 − e33·C13/C33 are a clamped film's, kt² = e33²/(e33² + ε₀·ε33·C33), and the sound speed is the longitudinal one at open circuit. Stiffnesses are the slopes of the stress in the strained state, and C13 is that of σ3. The effective polar frequency is that at which one vibration with all the Born charges' strength would give the ions' part of the permittivity. The shifts are means along axis 3, for a field or a strain along it, and linearity is tested only there. Coordinations are Hoppe's effective ones.", "known_errors": ["Mean errors of r²SCAN+rVV10 against measurements at room temperature, with marks that were set beforehand: undoped wurtzites' stiffness, 5% on 15 values (mark 10%); undoped wurtzites' piezoelectric constants, 17% on 6 values (mark 20%); undoped wurtzites' static permittivity, 8% on 5 values (mark 15%); AlScN's stiffness, 5% on 14 values (mark 10%) and 8% on 6 changes with doping (mark 50%); AlScN's piezoelectric constants e, 10% on 11 values (mark 20%) and 22% on 2 changes with doping (mark 50%); AlScN's piezoelectric constants d, 13% on 7 values (mark 30%); d33 in wurtzite alloys other than AlScN, 57% on 4 values (mark 30%), which misses; their gain in d33, 37% on 6 changes with doping (mark 50%); AlN alloys' coupling, 36% on 7 values (mark 30%) and 65% on 2 changes with doping (mark 50%), which misses; AlN alloys' sound speed, 6% on 5 values (mark 7%) and 20% on 3 changes with doping (mark 50%); AlN alloys' static permittivity, 19% on 8 values (mark 20%); wurtzites' optical permittivity, 12% on 11 values (mark 10%) and 37% on 5 changes with doping (mark 50%), which misses.", "For AlN and its alloys alone, the sizes were off by these amounts: static permittivity −35 to +15% (9 values); constants e −13 to +24% (14 values); constants d −22 to +28% (9 values); coupling −4 to +94% (7 values); stiffness −16 to +14% (19 values); optical permittivity −6 to −3% (3 values).", "Most alloys' measured values are films' or resonators', and laboratories differ by up to about half, so that error may not all be the method's. Strained films, GaN's piezoelectric constants and hosts other than AlN, GaN and ZnO weren't checked against measurements.", "Against denser k-meshes, in three alloys, the semilocal permittivities, stiffnesses and e33 moved by 0.2% at most, and the shears' e by under 2%.", "In 8 polar cells VASP, along our DFT code's patterns of shifts, differed on average by 12.6% in the ions' part of ε33, 1.2% in e33 and 0.3% in C33.", "In 12 nitride alloys, the standard deviation between two or three quasi-random arrangements was 0 to 8% in e33, 1 to 12% in d33f and 0 to 5% in ε33."], "phases": {"wurtzite": {"static_permittivity_33": {"r²SCAN+rVV10": 11.97, "r²SCAN": 11.98, "PBEsol": 12.97, "LDA": 12.69}, "static_permittivity_11": {"r²SCAN+rVV10": 9.36, "r²SCAN": 9.41, "PBEsol": 9.92, "LDA": 9.69}, "optical_permittivity_33": {"r²SCAN+rVV10": 4.93, "r²SCAN": 4.91, "PBEsol": 5.42, "LDA": 5.33}, "optical_permittivity_11": {"r²SCAN+rVV10": 4.72, "r²SCAN": 4.7, "PBEsol": 5.15, "LDA": 5.08}, "e33_C_per_m2": {"r²SCAN+rVV10": 2.23, "r²SCAN": 2.16, "PBEsol": 2.4, "LDA": 2.5}, "e31_C_per_m2": {"r²SCAN+rVV10": -0.54, "r²SCAN": -0.51, "PBEsol": -0.59, "LDA": -0.63}, "e15_C_per_m2": {"r²SCAN+rVV10": -0.22, "r²SCAN": -0.2, "PBEsol": -0.23, "LDA": -0.25}, "d33f_pm_per_V": {"r²SCAN+rVV10": 9.16, "r²SCAN": 8.84, "PBEsol": 11.05, "LDA": 11.11}, "e31f_C_per_m2": {"r²SCAN+rVV10": -1.57, "r²SCAN": -1.48, "PBEsol": -1.82, "LDA": -1.95}, "thickness_coupling_kt2_percent": {"r²SCAN+rVV10": 16.1, "r²SCAN": 15.3, "PBEsol": 18.7, "LDA": 19.8}, "C33_GPa": {"r²SCAN+rVV10": 243, "r²SCAN": 244, "PBEsol": 217, "LDA": 225}, "C11_GPa": {"r²SCAN+rVV10": 303, "r²SCAN": 301, "PBEsol": 285, "LDA": 299}, "C12_GPa": {"r²SCAN+rVV10": 119, "r²SCAN": 115, "PBEsol": 117, "LDA": 125}, "C13_GPa": {"r²SCAN+rVV10": 112, "r²SCAN": 110, "PBEsol": 111, "LDA": 118}, "C44_GPa": {"r²SCAN+rVV10": 109, "r²SCAN": 109, "PBEsol": 101, "LDA": 105}, "sound_speed_along_c_km_per_s": {"r²SCAN+rVV10": 9.2, "r²SCAN": 9.2, "PBEsol": 8.84, "LDA": 8.95}, "gap_eV": {"r²SCAN+rVV10": 2.61, "r²SCAN": 2.62, "PBEsol": 2.24, "LDA": 2.21, "HSE06": 3.44}, "lattice_constants_A": {"r²SCAN+rVV10": [3.271, 4.962], "r²SCAN": [3.275, 4.973], "PBEsol": [3.278, 4.953], "LDA": [3.253, 4.908]}, "what_explains_them_in_r²SCAN+rVV10": {"c_over_a": 1.517, "mean_u": 0.3942, "least_and_most_buckling_of_a_column_A": [0.19, 0.63], "volume_per_cation_site_A3": 22.98, "density_g_per_cm3": 3.427, "by_element": {"Al": {"coordination": 3.9, "bond_A": 1.918, "bader_charge_e": 2.49, "born_charge_11_33_e": [2.59, 2.75], "shift_against_N_pm_per_MV_per_cm": 0.28, "shift_against_N_pm_per_percent_of_strain": 1.13}, "Ca": {"coordination": 4.1, "bond_A": 2.277, "bader_charge_e": 1.44, "born_charge_11_33_e": [2.12, 2.35], "shift_against_N_pm_per_MV_per_cm": 0.36, "shift_against_N_pm_per_percent_of_strain": 2.36}, "Zr": {"coordination": 4.1, "bond_A": 2.087, "bader_charge_e": 2.31, "born_charge_11_33_e": [3.8, 4.32], "shift_against_N_pm_per_MV_per_cm": 0.45, "shift_against_N_pm_per_percent_of_strain": 1.89}, "N": {"coordination": 3.7, "bond_A": 1.935, "bader_charge_e": -2.39, "born_charge_11_33_e": [-2.65, -2.85]}}, "mean_stress_in_the_plane_GPa": 6.9, "effective_polar_frequency_11_33_per_cm": [584, 509], "ions'_part_of_the_permittivity_33": {"linear": 7.04, "between fields of ±1 MV/cm": 7.03}, "with_the_ions_clamped": {"e33_C_per_m2": -0.37, "C33_GPa": 387}, "ions'_part_of_e33_C_per_m2": {"linear": 2.6, "between strains of ±0.5%": 2.6}}}}, "changes": {"from": "AlN with Ca on 8.33% of the cation sites and Zr on 8.33% of the cation sites, as a (0001) film at 0% biaxial strain", "the wurtzite phase's static permittivity along c": {"r²SCAN+rVV10": 0.68, "r²SCAN": 0.65, "PBEsol": 0.86, "LDA": 0.86, "methods_agree_on_the_sign": "yes"}, "the wurtzite phase's e33, in C/m²": {"r²SCAN+rVV10": 0.5, "r²SCAN": 0.48, "PBEsol": 0.56, "LDA": 0.57, "methods_agree_on_the_sign": "yes"}, "the wurtzite phase's d33 with its plane clamped, in pm/V": {"r²SCAN+rVV10": 3.14, "r²SCAN": 3.02, "PBEsol": 4.05, "LDA": 4.05, "methods_agree_on_the_sign": "yes"}, "the wurtzite phase's thickness coupling kt², in %": {"r²SCAN+rVV10": 6.6, "r²SCAN": 6.4, "PBEsol": 8.0, "LDA": 8.3, "methods_agree_on_the_sign": "yes"}, "the wurtzite phase's C33, in GPa": {"r²SCAN+rVV10": -45, "r²SCAN": -44, "PBEsol": -46, "LDA": -49, "methods_agree_on_the_sign": "yes"}}, "r²SCAN+rVV10_structure_of_the_wurtzite_phase": {"cell_A": [[9.812, 0.0, 0.0], [0.0, 11.33, 0.0], [0.0, 0.0, 9.924]], "fractional_positions": {"Al": "0.0013 0.9991 0.9999; 0.1634 0.2463 0.9970; 0.0004 0.1617 0.2502; 0.1594 0.4064 0.2493; 0.9960 0.9986 0.5029; 0.1587 0.2505 0.5021; 0.9972 0.1655 0.7498; 0.1599 0.4079 0.7519; 0.0079 0.5035 0.9946; 0.1580 0.7556 0.0010; 0.0019 0.6721 0.2558; 0.1571 0.9243 0.2510; 0.9945 0.5007 0.5090; 0.1526 0.7584 0.5055; 0.9974 0.6691 0.7505; 0.1594 0.9205 0.7555; 0.3290 0.9977 0.9987; 0.5006 0.2530 0.0048; 0.3301 0.1739 0.2458; 0.5043 0.4030 0.2489; 0.5032 0.2441 0.4974; 0.3319 0.1570 0.7542; 0.3294 0.4912 0.0136; 0.4965 0.7523 0.9975; 0.5066 0.9284 0.2568; 0.5118 0.7565 0.5086; 0.4967 0.9166 0.7524; 0.8323 0.2503 0.9917; 0.6682 0.1588 0.2560; 0.6731 0.9966 0.5063; 0.8342 0.2464 0.5048; 0.6653 0.1659 0.7451; 0.8390 0.4192 0.7557; 0.6631 0.4997 0.9958; 0.8457 0.7521 0.9959; 0.8371 0.9244 0.2568; 0.6779 0.5013 0.5103; 0.8377 0.7527 0.5076; 0.6776 0.6728 0.7535; 0.8422 0.9150 0.7501", "Ca": "0.3314 0.0080 0.4902; 0.5055 0.4033 0.7464; 0.3297 0.6680 0.7502; 0.6684 0.0028 0.9831", "Zr": "0.3262 0.6730 0.2323; 0.3285 0.4889 0.4819; 0.8400 0.4122 0.2396; 0.6715 0.6745 0.2418", "N": "0.9972 0.0041 0.1924; 0.1580 0.2480 0.1884; 0.9970 0.1645 0.4435; 0.1374 0.4098 0.4377; 0.9985 0.0055 0.6940; 0.1620 0.2445 0.6966; 0.9970 0.1660 0.9425; 0.1670 0.4134 0.9473; 0.0152 0.5104 0.1887; 0.1501 0.7621 0.1936; 0.9960 0.6623 0.4463; 0.1387 0.9089 0.4352; 0.0014 0.4993 0.7011; 0.1394 0.7647 0.6922; 0.0039 0.6641 0.9435; 0.1636 0.9179 0.9514; 0.3313 0.0040 0.2038; 0.5057 0.2423 0.1968; 0.3282 0.2069 0.4299; 0.5251 0.4115 0.4470; 0.3261 0.9946 0.7173; 0.4952 0.2144 0.6801; 0.3331 0.1684 0.9505; 0.4947 0.4203 0.9755; 0.3309 0.4823 0.2174; 0.5007 0.7682 0.1913; 0.3329 0.6792 0.4519; 0.5253 0.9079 0.4427; 0.3082 0.4814 0.6774; 0.5273 0.7588 0.6942; 0.3275 0.6601 0.9931; 0.4743 0.9033 0.9405; 0.6723 0.0000 0.2119; 0.8334 0.2367 0.1892; 0.6725 0.1643 0.4476; 0.8351 0.4150 0.4488; 0.6736 0.9987 0.7055; 0.8346 0.2541 0.6956; 0.6638 0.1994 0.9307; 0.8384 0.4210 0.9567; 0.6588 0.4958 0.1918; 0.8491 0.7592 0.1922; 0.6735 0.6643 0.4489; 0.8355 0.9146 0.4502; 0.6939 0.5137 0.6981; 0.8375 0.7512 0.6971; 0.6695 0.6688 0.9573; 0.8616 0.9040 0.9365"}}, "run_times": ["one phase's search with PET-MAD, and its r²SCAN+rVV10 relaxations in our DFT code, 2 runs (96 atoms): 150 to 359 s each on 4 vCPUs (AMD EPYC).", "one phase's r²SCAN+rVV10 relaxations in our DFT code as a clamped film, with starts and steps from PET-MAD (96 atoms): 147 s on 8 vCPUs (AMD EPYC).", "r²SCAN+rVV10 relaxations and responses to fields and strains, for 1 phase, in our DFT code (96 atoms): 524 s on 16 vCPUs (AMD EPYC).", "the phases relaxed again in r²SCAN, in our DFT code, with steps from PET-MAD (96 atoms): 76 s on 8 vCPUs (AMD EPYC).", "r²SCAN relaxations and responses to fields and strains, for 1 phase, in our DFT code (96 atoms): 967 s on 16 vCPUs (Intel Xeon).", "the phases relaxed again in PBEsol, in our DFT code, with steps from PET-MAD (96 atoms): 113 s on 8 vCPUs (Intel Xeon).", "PBEsol relaxations and responses to fields and strains, for 1 phase, in our DFT code (96 atoms): 260 s on 16 vCPUs (AMD EPYC).", "the phases relaxed again in LDA, in our DFT code, with steps from PET-MAD (96 atoms): 93 s on 8 vCPUs (Intel Xeon).", "LDA relaxations and responses to fields and strains, for 1 phase, in our DFT code (96 atoms): 301 s on 16 vCPUs (Intel Xeon).", "HSE06 single points in our DFT code, with a search for lower electronic states (96 atoms): 97 s on 16 vCPUs (AMD EPYC)."]}